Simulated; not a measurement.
{"formula": "Tl3PaPu2Te6", "space_group": "C2/m", "property": "altermagnetism and spin splitting", "method": {"name": "r²SCAN+rVV10", "program": "dft", "known_error": "Its classing of a given order agreed with a second analysis for all 137 antiferromagnets in our tests, so it is as sure as the calculated order and structure."}, "notes": ["The values leave out spin–orbit coupling.", "The remaining notes are on the crystal's structure and ground state.", "Few compounds of Pa have been made, so a missing competing phase is likelier than usual.", "A partly filled 5f shell has several states in r²SCAN, and a calculation can end in one that is up to 0.1 eV per atom above the lowest, with another gap and another ranking of the magnetic orders. In our tests, r²SCAN's volumes for metals with moments on uranium, plutonium or americium ran from 6% too small to 15% too large.", "The moments on protactinium and plutonium are the spins alone, without the orbital moment, which opposes the spin and is usually as large or larger. The real moments on protactinium and plutonium, and their order, may be quite different, and in many such metals they vanish. With five 5f electrons plutonium's real moment is about 1 μB at most, and with six it is zero, so a larger spin here doesn't mean a larger real moment.", "DFT can miss strong correlation in the 5f bands of protactinium and plutonium, so the real states at the Fermi level may be quite different.", "r²SCAN+rVV10 can give a metal moments that are too large, or that the real one lacks, and can choose the wrong order."], "caution": "The crystal's structure or ground state is in some doubt; see the notes after the results.", "structure": {"cell": {"a": 7.813, "b": 13.566, "c": 8.48, "beta": 107.99}, "sites": [["Tl", "2a", 0, 0, 0], ["Tl", "4g", 0, 0.3312, 0], ["Pa", "2d", 0, 0.5, 0.5], ["Pu", "4h", 0, 0.1667, 0.5], ["Te", "4i", 0.2482, 0, 0.7216], ["Te", "8j", 0.2358, 0.3373, 0.7194]], "relaxed_in": "r²SCAN+rVV10", "starting_structure": "a calculated one from the Alexandria database"}, "values": {"is_altermagnet": false, "largest_spin_moment_within_a_sphere_μB": 5.22}, "ground_state": {"method": "r²SCAN+rVV10", "program": "dft", "energy_above_hull_meV_per_atom": 6, "magnetic_order": "antiferromagnetic", "kind_of_order_is_decided_in_this_method": false}, "notes_on_the_results": {"notes": ["In the calculated order, spins are parallel out to 7.82 Å, and opposed in all of the Pa–Pu pairs at 8.47 Å and in all of the Pu–Pu pairs at 8.48 Å. The real crystal's pattern can be another.", "It isn't an altermagnet, since a translation takes one spin's atoms to the other's, which makes the two spins' bands the same at every k-point. None of the orders that were searched is one.", "The remaining notes are on the crystal's structure and ground state.", "The magnetic order is undecided, since the lowest states are too close to rank with confidence."]}}